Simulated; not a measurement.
{"stack_from_the_bottom_up": "Ru(0001) | Rh(111), with about 25% of the two first planes' atoms exchanged", "subject": "The electrical resistance and the adhesion of a join of two conductors whose first planes are mixed, as at the floor of a via in a chip's wiring.", "series": ["Joins of Ru(0001) and Rh(111) (what changes is the share of the two first planes' atoms that have changed places)"], "method": {"structure": "Plane-wave PAW r²SCAN in our DFT code, at 0 K, with a smooth cutoff centred on 450 eV and no spin–orbit coupling. The slab has 80 atoms and 50 Å², with vacuum beyond it and a dipole correction. Its crystals share one plane lattice, at which each bulk was relaxed along the normal. Each lead's outer planes keep that bulk's spacing, and the upper ones move as one block. The rest was relaxed with 16 k-points in the plane and 0.2 eV of Gaussian smearing, without spin.", "search": "The learned potentials PET-MAD-XS and PET-MAD proposed forms, in 360 relaxations and short anneals. Those varied each crystal's translation and twin, and the number of each lead's atoms at its face (by whole formula units), which come from or go to its bulk. 2 of 2 independent searches ended within 0.01 J/m² of PET-MAD's lowest. r²SCAN relaxed 6 forms, and in the lowest 2 pairs of atoms were exchanged at random between the two first planes, of 8 and 8 atoms. That was done three times, and the lowest after relaxation is given. The mixing is imposed, and needn't be stable. The faces, their orientation and the repeat were chosen.", "resistance": "Landauer transmission at zero bias between two semi-infinite perfect crystals, from plane-wave PAW DFT in our DFT code, in r²SCAN, PBEsol and LAK (the meta-GGA of Lebeda, Aschebrock and Kümmel), all on one structure. The junction's potential comes from a slab of 160 atoms, with about 15 Å or more of each crystal, k-points that span 38 Å or more, a Gaussian smearing of 0.1 eV and no search for lower electronic states. Each crystal's potential comes from a bulk run of its own. The plane waves fade out smoothly around 450 eV in r²SCAN, 360 eV in PBEsol and 570 eV in LAK. The conductance per area, G, is averaged over the electrons' energies at 300 K, with the atoms at rest, and is summed over 100 inequivalent k-points in r²SCAN, on a fixed mesh of 14×14. With G₁ and G₂ the perfect crystals' ballistic conductances, the specific resistance is 1/G − (1/G₁ + 1/G₂)/2, a formula that takes the arriving electrons' directions to be randomised. 1 fΩ m² is 10⁻¹⁵ Ω m².", "adhesion": "The work of adhesion parts two materials. A bare lead is left with a perfect, pure face, for which any atoms come from or go to its bulk. So it includes the energy of unmixing. Each half keeps the stack's plane lattice, and was shaken and relaxed by r²SCAN, with no search for reconstructions. The energies are single points with 32 k-points and 0.15 eV of smearing, extrapolated to none, each with a search for lower electronic states, which tries other magnetic orders in r²SCAN only. PBEsol and RPBE use r²SCAN's structures, scaled evenly to their own mean volume of the two leads."}, "checks_and_errors": {"resistance": "This method missed its lab check. On sharp joins of 27 pairs of elemental metals, the main method differed from the resistances measured in cold, mostly sputtered multilayers by a factor of 1.8 on average, with 16 too high, and several off by over threefold. A magnet counted by a quarter of the sum of its two spins' resistances. Without the 4 pairs that mix most in those samples the mean factor was 1.6. Where two pairs' measurements differ by over 75%, it ordered them rightly 83% of the time. Through a layer of h-BN it was many orders of magnitude under the one measurement, whose transferred sheet may not have been in clean contact. We found no usable measurement for a conducting liner, a residue or a compound's join. As a second code, SIESTA with TBtrans repeated 88 of our smaller junctions in PBEsol, on the same structures and by the same formula. Of those, 53 had a liner or residue, and 81 were drawn at random. It gave no result on 2 more. It hadn't finished 2 more. Our DFT code's whole resistance differed from SIESTA's by a median 1.9%, and by at most 17%.", "adhesion": "Works of adhesion missed our lab check, on 12 similar pairs, nearly all with Cu. Clean cells at 0 K differed from the measurements, most of which were made hot, by 99% of their size on average (10 too high).", "our_tests_of_these_stacks": "In 12 stacks, longer leads with refined k-points moved the resistance by under 4%, but by 9% through graphene. In eight, denser k-points moved the work by under 1%. The other samples show how much the arrangement matters.", "limits": "Each arrangement is one small periodic patch. A small repeat has no widely spaced misfit dislocations, and fixes the crystals' orientation and strain."}, "layers_in_r²SCAN": {"lower Ru": {"crystal": "hcp", "surface_cells": 8, "principal_strains_in_the_plane_percent": [-0.3, -0.3], "strain_along_the_normal_percent": 0.2}, "upper Rh": {"crystal": "fcc", "surface_cells": 8, "principal_strains_in_the_plane_percent": [0.3, 0.3], "strain_along_the_normal_percent": -0.2, "least_angle_between_its_closest_rows_and_those_of_the_crystal_below_deg": 0}, "atoms_added_to_the_lower_and_the_upper_lead's_perfect_face": [0, 0]}, "resistance": {"by_method": {"r²SCAN": {"specific_resistance_fOhm_m2": 0.308, "conductance_per_fOhm_m2": 1.206, "perfect_crystal's_ballistic_conductance_per_fOhm_m2": {"lower Ru": 1.7, "upper Rh": 2.2}, "percent_of_channels_reflected": {"lower Ru": 28.9, "upper Rh": 45.3}, "percent_that_must_reflect_for_want_of_a_channel_at_the_same_wavevector_of_this_cell": {"lower Ru": 1.0, "upper Rh": 24.0}, "change_in_the_resistance_on_every_other_k_point_percent": -2.8}, "PBEsol": {"specific_resistance_fOhm_m2": 0.306, "conductance_per_fOhm_m2": 1.203, "perfect_crystal's_ballistic_conductance_per_fOhm_m2": {"lower Ru": 1.69, "upper Rh": 2.18}, "percent_of_channels_reflected": {"lower Ru": 28.8, "upper Rh": 44.9}, "percent_that_must_reflect_for_want_of_a_channel_at_the_same_wavevector_of_this_cell": {"lower Ru": 1.0, "upper Rh": 23.0}, "change_in_the_resistance_on_every_other_k_point_percent": -0.7}, "LAK": {"specific_resistance_fOhm_m2": 0.317, "conductance_per_fOhm_m2": 1.197, "perfect_crystal's_ballistic_conductance_per_fOhm_m2": {"lower Ru": 1.7, "upper Rh": 2.23}, "percent_of_channels_reflected": {"lower Ru": 29.6, "upper Rh": 46.2}, "percent_that_must_reflect_for_want_of_a_channel_at_the_same_wavevector_of_this_cell": {"lower Ru": 1.0, "upper Rh": 24.0}, "change_in_the_resistance_on_every_other_k_point_percent": -3.3}}, "range_across_methods_as_percent_of_their_mean": 3.4, "what_it_adds_to_a_via_of_10_by_10_nm_in_r²SCAN_ohm": 3.08, "specific_resistance_if_the_join_scattered_every_electron_at_random_from_r²SCAN's_leads_fOhm_m2": 0.522}, "adhesion": {"lower Ru | upper Rh": {"work_of_adhesion_J_m2": {"r²SCAN": 5.09, "PBEsol": 5.52, "RPBE": 4.25}, "work_functions_of_the_parted_faces_in_r²SCAN_eV": {"lower half": 4.97, "upper half": 5.13}}}, "other_samples": [{"r²SCAN_energy_over_the_given_form_J_m2": 0.002, "r²SCAN_specific_resistance_fOhm_m2": 0.303}, {"r²SCAN_energy_over_the_given_form_J_m2": 0.016, "r²SCAN_specific_resistance_fOhm_m2": 0.305}], "with_copper_for_comparison": {"Cu(111) | Ru(0001)": {"specific_resistance_fOhm_m2": {"r²SCAN": 1.05, "PBEsol": 1.06, "LAK": 1.04}, "work_of_adhesion_J_m2": {"r²SCAN": 3.33, "PBEsol": 3.56, "RPBE": 2.57}}, "Cu(111) | Rh(111)": {"specific_resistance_fOhm_m2": {"r²SCAN": 0.422, "PBEsol": 0.427, "LAK": 0.418}, "work_of_adhesion_J_m2": {"r²SCAN": 3.27, "PBEsol": 3.48, "RPBE": 2.46}}}, "bonds_and_charges_in_r²SCAN": {"lower Ru | upper Rh": {"pairs_of_the_two_materials": {"Ru-Rh": {"shortest_A": 2.63, "within_3.44_A": {"per_nm2": 95.3, "mean_A": 2.67}}}, "atoms_at_the_interface": {"lower Ru": {"Ru": {"atoms": 8, "mean_bader_charge_e": 0.11, "mean_hirshfeld_moment_muB": 0.01}}, "upper Rh": {"Rh": {"atoms": 8, "mean_bader_charge_e": -0.11, "mean_hirshfeld_moment_muB": 0.0}}}}, "the leads' deeper relaxed planes": {"lower Ru": {"Ru": {"atoms": 16, "mean_bader_charge_e": 0.01, "mean_hirshfeld_moment_muB": 0.0}}, "upper Rh": {"Rh": {"atoms": 16, "mean_bader_charge_e": -0.01, "mean_hirshfeld_moment_muB": -0.04}}}, "net_bader_charge_e_per_nm2": {"lower Ru": 2.1, "upper Rh": -2.1}}, "notes": ["r²SCAN found moments of up to 0.3 μB in the stack and 0.4 μB in the upper half, counting the slab's far faces. The other methods' single points lost them, so those moments may be an artefact of r²SCAN."], "structure": {"about": "The relaxed slab. Its first 16 atoms and its next 16 are perfect crystal, which the lower and the upper lead continue.", "cell_A": [[7.1325, 0.0, 0.0], [-1.0189, 7.0594, 0.0], [0.0, 0.0, 33.0]], "atoms_A": [["Ru", 0.0, 0.0, 8.635], ["Ru", 0.509, 2.647, 8.635], ["Ru", 1.019, 5.295, 8.635], ["Ru", 2.547, 0.882, 8.635], ["Ru", 3.057, 3.53, 8.635], ["Ru", 3.566, 6.177, 8.635], ["Ru", 5.095, 1.765, 8.635], ["Ru", 5.604, 4.412, 8.635], ["Ru", -0.509, 5.589, 6.5], ["Ru", 1.019, 1.177, 6.5], ["Ru", 1.528, 3.824, 6.5], ["Ru", 2.038, 6.471, 6.5], ["Ru", 3.566, 2.059, 6.5], ["Ru", 4.076, 4.706, 6.5], ["Ru", 5.604, 0.294, 6.5], ["Ru", 6.114, 2.941, 6.5], ["Rh", 2.543, 0.887, 23.748], ["Rh", -0.004, 0.004, 23.748], ["Rh", 3.562, 6.181, 23.748], ["Rh", 1.015, 5.299, 23.748], ["Rh", 5.6, 4.417, 23.748], ["Rh", 3.052, 3.534, 23.748], ["Rh", 0.505, 2.652, 23.748], ["Rh", 5.09, 1.769, 23.748], ["Rh", 3.562, 2.063, 25.938], ["Rh", 1.015, 1.181, 25.938], ["Rh", 5.6, 0.299, 25.938], ["Rh", 2.033, 6.476, 25.938], ["Rh", -0.514, 5.593, 25.938], ["Rh", 4.071, 4.711, 25.938], ["Rh", 1.524, 3.828, 25.938], ["Rh", 6.109, 2.946, 25.938], ["Ru", 3.561, 6.173, 17.176], ["Ru", 1.018, 1.184, 15.019], ["Ru", 1.526, 3.808, 15.031], ["Ru", 2.038, 6.484, 15.031], ["Ru", 3.557, 2.058, 15.031], ["Ru", 3.05, 3.539, 17.183], ["Ru", 5.596, 0.31, 15.035], ["Ru", 6.12, 2.93, 15.02], ["Ru", -0.003, 0.001, 12.902], ["Ru", 0.511, 2.644, 12.914], ["Ru", 1.029, 5.293, 12.903], ["Ru", 2.546, 0.883, 12.913], ["Ru", 3.055, 3.527, 12.902], ["Ru", 3.567, 6.182, 12.905], ["Ru", 5.091, 1.766, 12.917], ["Ru", 5.607, 4.41, 12.889], ["Ru", -0.506, 5.589, 10.762], ["Ru", 1.017, 1.18, 10.762], ["Ru", 1.531, 3.824, 10.763], ["Ru", 2.042, 6.473, 10.762], ["Ru", 3.565, 2.058, 10.764], ["Ru", 4.076, 4.706, 10.766], ["Ru", 5.604, 0.299, 10.765], ["Ru", 6.114, 2.941, 10.763], ["Rh", 5.584, 4.421, 17.202], ["Rh", 4.067, 4.701, 15.04], ["Rh", 0.514, 2.651, 17.177], ["Rh", 5.076, 1.776, 17.175], ["Rh", 2.553, 0.878, 17.177], ["Rh", 7.12, 0.002, 17.188], ["Rh", -0.5, 5.591, 15.019], ["Rh", 1.044, 5.287, 17.184], ["Rh", -0.503, 5.589, 19.382], ["Rh", 4.063, 4.712, 19.354], ["Rh", 1.535, 3.818, 19.372], ["Rh", 6.115, 2.945, 19.386], ["Rh", 3.559, 2.076, 19.369], ["Rh", 1.012, 1.172, 19.387], ["Rh", 5.592, 0.293, 19.366], ["Rh", 2.047, 6.479, 19.373], ["Rh", 0.505, 6.768, 21.587], ["Rh", 5.096, 5.89, 21.584], ["Rh", 2.547, 5.002, 21.579], ["Rh", -0.006, 4.122, 21.587], ["Rh", 4.585, 3.235, 21.585], ["Rh", 2.038, 2.355, 21.58], ["Rh", 6.623, 1.477, 21.584], ["Rh", 4.077, 0.586, 21.582]]}, "run_times": ["r²SCAN relaxation of a bulk crystal, in our DFT code, 2 runs (1 to 2 atoms): 4 to 7 s each on 8 vCPUs (AMD EPYC).", "r²SCAN relaxation of the bulk crystals on their common plane lattice, in our DFT code (2 atoms): 11 s on 16 vCPUs (AMD EPYC).", "search for the stack's forms with the learned potentials PET-MAD-XS and PET-MAD, 2 runs (80 atoms): 187 to 270 s each on 16 vCPUs (AMD EPYC, Intel Xeon).", "r²SCAN relaxation of the stack, in our DFT code, 9 runs (80 atoms): 169 to 2,636 s each on 16 vCPUs (AMD EPYC, Intel Xeon).", "r²SCAN single point, in our DFT code, 5 runs (40 to 80 atoms): 545 to 5,991 s each on 16 vCPUs (AMD EPYC, Intel Xeon, Intel Xeon 6975P-C).", "r²SCAN relaxation of one of the parted halves, in our DFT code, 2 runs (40 atoms): 80 to 175 s each on 16 vCPUs (AMD EPYC 9755, Intel Xeon).", "PBEsol relaxation of a bulk crystal, in our DFT code, 2 runs (1 to 2 atoms): 9 to 10 s each on 8 vCPUs (AMD EPYC).", "PBEsol single point, in our DFT code, 2 runs (40 atoms): 171 to 173 s each on 16 vCPUs (AMD EPYC, Intel Xeon 6975P-C).", "RPBE relaxation of a bulk crystal, in our DFT code, 2 runs (1 to 2 atoms): 6 to 7 s each on 8 vCPUs (AMD EPYC).", "RPBE single point, in our DFT code, 2 runs (40 atoms): 246 to 357 s each on 16 vCPUs (AMD EPYC, Intel Xeon 6975P-C).", "PBEsol single point, in our DFT code (80 atoms): 213 s on 32 vCPUs (Intel Xeon).", "RPBE single point, in our DFT code (80 atoms): 459 s on 32 vCPUs (Intel Xeon).", "r²SCAN transmission in our DFT code, 3 runs (160 atoms): 1,051 to 1,934 s each on 32 vCPUs (AMD EPYC, AMD EPYC 9755).", "PBEsol transmission in our DFT code (160 atoms): 2,054 s on 32 vCPUs (AMD EPYC 9755).", "LAK transmission in our DFT code (160 atoms): 2,499 s on 32 vCPUs (AMD EPYC)."]}